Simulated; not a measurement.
{"formula": "LaYS3", "space_group": "P2_1/m", "property": "lattice thermal conductivity", "of": {"temperature_K": 600}, "method": {"name": "the phonons' Boltzmann equation with three-phonon, four-phonon and isotope scattering, and wave-like tunnelling between branches, on forces from r²SCAN", "program": "The DFT code, phono3py 4.13 and FourPhonon 1.3, with our own scripts for the force constants", "known_error": "In our test of r²SCAN near 300 K on 7 crystals with such strongly damped phonons, it was typically a factor of 1.4 from the measured value, and mostly too low."}, "notes": ["The crystal is taken as perfectly ordered, and any mixing of its elements on one kind of site, as in a solid solution, would usually lower the conductivity, and greatly if their masses differ widely.", "The conductivity is a mean over directions, for the perfect lattice as it is at 0 K, whether or not that survives to this temperature.", "The force constants were fitted to the forces in 70 randomly displaced supercells, with Born charges found by perturbation theory with r²SCAN.", "The strongest bonds set the cubic forces' share, which says little of a loosely held atom.", "The carriers' medians are weighted by the heat that each mode carries, and that of the free path needn't be the product of the other two. These medians follow whichever modes still carry the heat, so more scattering can raise them.", "The carriers' speed along a direction is only its part that way, and the figures that name no direction are of the mean.", "Branches are counted from the lowest at each wavevector.", "The phonons' mesh has 99 wavevectors, and a listed mode's share of the heat is that of all its equivalent wavevectors together. The modes nearest Γ also stand for the longer waves that the mesh misses, so their shares, and those of the lowest frequencies, depend on the mesh. The four-phonon rates are sampled at random, so the lifetime and share of a mode that is scattered mostly that way can be far off.", "Tunnelling between branches is in the conductivity, and is left out of the shares of the heat and of the medians.", "An element's sites are numbered in the order in which the structure lists them.", "Wavevectors q are in the reciprocal axes of the conventional cell.", "The remaining notes are on the crystal's structure and ground state.", "The gap in r²SCAN is typically 20 to 30% too narrow, by our tests."], "caution": "Some of these results are doubtful; see the notes after them.", "values": {"conductivity_W_per_m_K": 1.0, "conductivity_by_axis_W_per_m_K": {"a": 0.75, "b": 1.4, "c": 0.88}, "principal_conductivities_W_per_m_K": [0.71, 0.89, 1.4], "isotopically_pure_conductivity_W_per_m_K": 1.0, "conductivity_in_100_nm_grains_W_per_m_K": 0.92, "conductivity_by_axis_within_one_100_nm_grain_W_per_m_K": {"a": 0.7, "b": 1.3, "c": 0.78}, "frequency_below_which_heat_is_carried_in_100_nm_grains_cm-1": {"50%": 50, "90%": 145}, "percent_of_heat_by_the_lowest_three_branches_in_100_nm_grains": 34, "lattice_thermal_diffusivity_mm2_per_s": 0.6, "isochoric_heat_capacity_MJ_per_m3_K": 1.7, "heat_carriers": {"median_free_path_nm": 9.3, "median_speed_km_per_s": 2.3, "median_lifetime_ps": 3.7, "percent_of_heat_capacity_that_carries_half_the_heat": 0.62}, "heat_carriers_along_the_best_direction": {"median_speed_km_per_s": 1.6, "median_lifetime_ps": 2.2, "percent_of_heat_capacity_that_carries_half_the_heat": 1.0}, "heat_carriers_along_the_worst_direction": {"median_speed_km_per_s": 1.5, "median_lifetime_ps": 4.2, "percent_of_heat_capacity_that_carries_half_the_heat": 0.27}, "frequency_below_which_heat_is_carried_cm-1": {"50%": 48, "90%": 136}, "percent_of_heat_by_frequency_cm-1": {"0 to 20": 6, "20 to 40": 32, "40 to 60": 24, "60 to 80": 9, "80 to 100": 9, "100 to 120": 7, "120 to 140": 3, "140 to 160": 3, "160 to 180": 2, "over 180": 5}, "percent_of_heat_by_branch": {"1": 13, "2": 20, "3": 4, "4": 9, "5": 9, "6": 6, "7 to 120": 38}, "modes_that_carry_the_most_heat": [{"branch": 5, "at": "q = (0, 1/11, 0)", "equivalent_wavevectors": 2, "frequency_cm-1": 42, "speed_km_per_s": 5.2, "lifetime_ps": 9.0, "percent_of_heat": 6.0}, {"branch": 6, "at": "q = (0, 1/11, 1/3)", "equivalent_wavevectors": 4, "frequency_cm-1": 50, "speed_km_per_s": 5.0, "lifetime_ps": 4.7, "percent_of_heat": 4.7}, {"branch": 2, "at": "q = (0, 1/11, 1/3)", "equivalent_wavevectors": 4, "frequency_cm-1": 26, "speed_km_per_s": 2.8, "lifetime_ps": 14, "percent_of_heat": 4.7}, {"branch": 2, "at": "q = (0, 0, 1/3)", "equivalent_wavevectors": 2, "frequency_cm-1": 16, "speed_km_per_s": 3.0, "lifetime_ps": 22, "percent_of_heat": 3.2}, {"branch": 4, "at": "q = (0, 0, 1/3)", "equivalent_wavevectors": 2, "frequency_cm-1": 27, "speed_km_per_s": 3.6, "lifetime_ps": 15, "percent_of_heat": 3.0}, {"branch": 2, "at": "q = (0, 1/11, 0)", "equivalent_wavevectors": 2, "frequency_cm-1": 23, "speed_km_per_s": 3.0, "lifetime_ps": 11, "percent_of_heat": 2.6}, {"branch": 1, "at": "q = (0, 0, 1/3)", "equivalent_wavevectors": 2, "frequency_cm-1": 13, "speed_km_per_s": 2.5, "lifetime_ps": 25, "percent_of_heat": 2.5}, {"branch": 2, "at": "q = (1/3, 1/11, 0)", "equivalent_wavevectors": 4, "frequency_cm-1": 36, "speed_km_per_s": 2.6, "lifetime_ps": 7.3, "percent_of_heat": 2.4}], "heat_capacity_weighted_anharmonic_linewidth_percent_of_frequency": 5.0, "cubic_forces_at_classical_thermal_displacements_percent_of_harmonic": 23, "four_phonon_percent_of_heat_carrying_phonons_scattering": 16, "tunnelling_percent_of_conductivity": 37}, "structure": {"cell": {"a": 11.136, "b": 4.028, "c": 21.773, "beta": 101.27}, "sites": [["La", "2e", 0.0912, 0.25, 0.364], ["La", "2e", 0.1998, 0.25, 0.0369], ["La", "2e", 0.309, 0.25, 0.2332], ["La", "2e", 0.698, 0.25, 0.2668], ["Y", "2e", 0.03, 0.25, 0.8502], ["Y", "2e", 0.1799, 0.25, 0.5462], ["Y", "2e", 0.4469, 0.25, 0.9165], ["Y", "2e", 0.523, 0.25, 0.5876], ["S", "2e", 0.0372, 0.25, 0.2297], ["S", "2e", 0.1249, 0.25, 0.663], ["S", "2e", 0.255, 0.25, 0.8233], ["S", "2e", 0.3636, 0.25, 0.4644], ["S", "2e", 0.453, 0.25, 0.134], ["S", "2e", 0.4935, 0.25, 0.7202], ["S", "2e", 0.6438, 0.25, 0.0137], ["S", "2e", 0.6575, 0.25, 0.4016], ["S", "2e", 0.7484, 0.25, 0.6732], ["S", "2e", 0.795, 0.25, 0.8649], ["S", "2e", 0.914, 0.25, 0.5363], ["S", "2e", 0.9423, 0.25, 0.0565]], "relaxed_in": "r²SCAN", "starting_structure": "a calculated one from the Materials Project"}, "ground_state": {"method": "r²SCAN", "program": "dft", "energy_above_hull_meV_per_atom": 0, "magnetic_order": "none"}, "notes_on_the_results": {"notes": ["The direction of the lowest principal value lies 16° from the normal to b and c.", "The conductivity would be 13% higher without four-phonon scattering, and unchanged in the relaxation-time approximation.", "Our own correction for the longest sound waves, which phono3py's mesh samples poorly, gives 10% of the conductivity.", "The grains' walls are taken to scatter every phonon. The conductivity in grains includes 0.38 W/(m K) of tunnelling, which was calculated again with the walls' scattering added to the modes' widths. The values by axis within one grain include tunnelling.", "Tunnelling isn't calculated again for the mean values without four-phonon scattering and with one isotope of each element, but is held at 0.38 W/(m K).", "By the fitted force constants, the lowest optical mode at Γ is 37 cm⁻¹, moving the atoms mostly along a, with 35% of its kinetic energy on La (17% on La2), 33% on Y (11% on Y3) and 32% on S; and the lowest mode of the waves that double the cell, at q = (0, 0, 1/2), is 19 cm⁻¹, moving the atoms mostly along a, with 46% of its kinetic energy on La (20% on La2 and 12% on La3), 29% on S and 25% on Y (12% on Y3 and 11% on Y1). Under 40 cm⁻¹ the fit can be off by tens of cm⁻¹, and can hide a weak instability. A mode can be low because its atoms are heavy, so these shares needn't show which atom is held most loosely.", "At 600 K its phonons are strongly damped. Heat then also shifts their frequencies, which is left out, and can change the value by a third or more.", "A separate calculation of its harmonic spectrum, by frozen waves, found no imaginary mode at its own wavevectors."]}, "run_times": {"this_property": ["Drawing of randomly displaced supercells: 4 s on 4 vCPUs (AMD EPYC).", "r²SCAN single point, 74 runs: from 17 s (160 atoms, 2 k-points) to 3.5 min (200 atoms, 4 k-points) on 16 vCPUs, summing to 71 min.", "r²SCAN DFPT permittivity and Born charges with their ground state (40 atoms, 24 k-points, further k-points of its own for the field's response): 7.1 min on 16 vCPUs (Intel Xeon).", "phono3py and FourPhonon, phonon Boltzmann transport with three-phonon scattering and randomly sampled four-phonon processes, after a fit of force constants to given forces (40 atoms, 99 three-phonon q-points): 14 min on 16 vCPUs (Intel Xeon).", "Together these used 25 vCPU-hours."]}}